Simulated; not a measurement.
{"formula": "NaMn5S8", "space_group": "P1", "property": "band gap", "method": {"name": "HSE06, without phonons or spin–orbit coupling", "program": "dft", "known_error": "In our tests on 44 magnetic insulators of 3d metals, HSE06 missed the measured gap, mostly an edge of absorption, by 0.7 eV on average, and was usually too wide."}, "notes": ["Whether the gap is direct is judged in the zone of the magnetic cell, which is twice as large as the crystal's primitive cell and folds its bands.", "HSE06 can hold up moments and open a false gap in a compound that is really a metal, as many with one d electron or a mixed valence are.", "The remaining notes are on the crystal's structure and ground state.", "r²SCAN can choose the wrong magnetic order, or give one to a crystal that really has none."], "caution": "The crystal's structure or ground state is in some doubt; see the notes after the results.", "structure": {"cell": {"a": 3.701, "b": 8.567, "c": 8.908, "alpha": 106.08, "beta": 94.61, "gamma": 93.8}, "sites": [["Na", "1a", 0, 0, 0], ["Mn", "1a", 0.0852, 0.5099, 0.7423], ["Mn", "1a", 0.1774, 0.4193, 0.3459], ["Mn", "1a", 0.3446, 0.8069, 0.4625], ["Mn", "1a", 0.6316, 0.4673, 0.0457], ["Mn", "1a", 0.8973, 0.126, 0.6276], ["S", "1a", 0.034, 0.3168, 0.8829], ["S", "1a", 0.2233, 0.6147, 0.2083], ["S", "1a", 0.323, 0.3044, 0.5527], ["S", "1a", 0.4392, 0.9812, 0.7131], ["S", "1a", 0.603, 0.2719, 0.19], ["S", "1a", 0.6557, 0.6558, 0.8952], ["S", "1a", 0.8133, 0.9484, 0.3814], ["S", "1a", 0.9319, 0.6211, 0.5348]], "relaxed_in": "r²SCAN", "starting_structure": "a calculated one from the Alexandria database"}, "values": {"band_gap_eV": 0.85, "gap_type": "indirect", "least_direct_gap_eV": 1.0}, "ground_state": {"method": "r²SCAN", "program": "dft", "energy_above_hull_meV_per_atom": 29, "band_gap_eV": 0.23, "magnetic_order": "antiferromagnetic"}, "notes_on_the_results": {"notes": ["The remaining notes are on the crystal's structure and ground state.", "The crystal's relaxation began in space group C2/m with 14 atoms in the primitive cell, and didn't keep that symmetry.", "Calculated moments can open a gap as narrow as this crystal's in one that is really a metal, as r²SCAN's do in TaSe₂, though a real gap may also be wider."]}, "run_times": {"this_property": ["HSE06 single point with band energies (28 atoms, 18 k-points, bands at 11 k-points, spin-polarised): 5.3 min on 32 vCPUs (Intel Xeon).", "PBEsol+U single point (28 atoms, 8 k-points, spin-polarised): 17 s on 4 vCPUs (Intel Xeon).", "PBEsol+U single point (28 atoms, 8 k-points, spin-polarised): 10 s on 16 vCPUs (Intel Xeon).", "PBEsol+U search for the lowest filling of the orbitals (28 atoms, 8 k-points, spin-polarised, light settings): 31 s on 4 vCPUs (Intel Xeon).", "HSE06 single point with band energies (28 atoms, 18 k-points, bands at 11 k-points, spin-polarised): 15 min on 32 vCPUs (Intel Xeon).", "Together these used 11 vCPU-hours."]}}